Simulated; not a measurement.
{"material": "amorphous Zn₀.₆Al₀.₄O₀.₇₃N₀.₃₁ on 4H-SiC", "family": "amorphous insulators on GaN and silicon carbide", "design": {"channel": "4H-SiC", "host": "Zn", "guest": "Al", "share": 0.4, "nitrogen": 0.3}, "what": "one periodic stack of amorphous Zn₀.₆Al₀.₄O₀.₇₃N₀.₃₁ and 4H-SiC(0001), with two interfaces", "formula": "Al26Zn39C120H24N24O54Si120", "method": "Quenched from the melt with the learned potential PET-MAD, and partly relaxed in r²SCAN with the channel's inner planes held. The barriers use this stack's line-up, HSE06 edges for the channel, and dielectric-dependent PBE0 edges for the vibrating glass. The channel is two mirrored halves, whose backs are capped with hydrogen and face each other across a gap.", "check_against_measurements": {"summary": "Barriers for holes were compared with 18 photoemission values from three groups, mostly of simple oxides on GaN. A change of insulator within one group's values was 0.63 eV off, against 1.03 eV for predicting no change, but among the metal oxides alone it was hardly better than predicting no change. Barriers for electrons failed the same check (1.6 eV off, no better than no change), and oxynitrides, the interface's own dipole and the other properties are unchecked.", "properties": {"barrier for holes": {"bar": "missed, with an error in a change of 0.63 eV, where 0.5 was allowed and predicting no change gives 1.03", "least_change_taken_as_resolved": "0.65 eV"}}, "failed": {"barrier for electrons": "an error in a change of 1.63 eV, against a bar of 0.50 and 1.60 for predicting no change"}}, "known_limit": "Against 12 measured cases on GaN and SiC, ten of this method's conduction edges were within about 0.8 eV, as often high as low. MgO's was about 3 eV too low, and that of an oxide of Al and Ti 1.5 eV too high. So a change in the barrier for electrons between insulators was no better than predicting none.", "caveats": ["By our own rule, a cell is partly crystallised if its cations' strongest Bragg peak is over half a perfect crystal's. Glassy ones have 0.15 to 0.4 of it, and some lie between.", "The hybrid's gaps of these glasses can miss those of real films by about 2 eV either way. Silica's is 9.9 eV against a measured 8.9 (Afanas'ev and Stesmans, 2000), and MgO's barriers on GaN are 2.3 eV for holes and 0.1 for electrons, against a measured 1.2 and 2.8 (Supardan and colleagues, 2019)."], "quench_ps": 14.1, "partly_crystallised": false, "strongest_bragg_peak_of_the_cations": 0.234, "barriers_ev": {"electrons": -1.297, "holes": 1.773}, "r2scan_gap_at_one_k_point_ev": 1.612, "largest_force_left_ev_angstrom": 0.291, "structure_from_learned_potential": {"lattice_angstrom": [[9.228, 5.328, 0.0], [-9.228, 5.328, 0.0], [0.0, 0.0, 48.049]], "sites_fractional": [["Si", 0.0003, 0.5009, 0.573], ["Si", 0.1698, 0.834, 0.5728], ["Si", 0.004, 0.0048, 0.5695], ["Si", 0.1676, 0.3311, 0.5704], ["Si", 0.3314, 0.6637, 0.5691], ["Si", 0.334, 0.1677, 0.5696], ["Si", 0.5011, 0.4994, 0.5727], ["Si", 0.6671, 0.8354, 0.5685], ["Si", 0.5034, 0.0022, 0.5696], ["Si", 0.668, 0.336, 0.5703], ["Si", 0.8366, 0.6696, 0.5711], ["Si", 0.8351, 0.1663, 0.5694], ["C", 0.1656, 0.6667, 0.5581], ["C", 0.3347, 0.0001, 0.5578], ["C", 0.1697, 0.1687, 0.5562], ["C", 0.335, 0.4984, 0.5578], ["C", 0.4988, 0.8333, 0.5568], ["C", 0.5012, 0.3351, 0.5577], ["C", 0.6675, 0.6662, 0.558], ["C", 0.8345, 0.0009, 0.5562], ["C", 0.669, 0.169, 0.5573], ["C", 0.8352, 0.5024, 0.5582], ["C", 0.0034, 0.8349, 0.5582], ["C", 0.0017, 0.3352, 0.5578], ["Si", 0.1657, 0.6666, 0.5185], ["Si", 0.333, 0.9995, 0.5182], ["Si", 0.1672, 0.1672, 0.5176], ["Si", 0.3337, 0.4993, 0.5182], ["Si", 0.4994, 0.8333, 0.5176], ["Si", 0.5001, 0.3341, 0.5182], ["Si", 0.6667, 0.6659, 0.5183], ["Si", 0.8337, 0.0002, 0.5175], ["Si", 0.667, 0.1672, 0.5179], ["Si", 0.834, 0.5007, 0.5185], ["Si", 0.0008, 0.8332, 0.5185], ["Si", 0.0005, 0.3342, 0.5183], ["C", 0.1667, 0.5, 0.505], ["C", 0.3333, 0.8333, 0.505], ["C", 0.1667, 1.0, 0.505], ["C", 0.3333, 0.3333, 0.505], ["C", 0.5, 0.6667, 0.505], ["C", 0.5, 0.1667, 0.505], ["C", 0.6667, 0.5, 0.505], ["C", 0.8333, 0.8333, 0.505], ["C", 0.6667, 1.0, 0.505], ["C", 0.8333, 0.3333, 0.505], ["C", 0.0, 0.6667, 0.505], ["C", 0.0, 0.1667, 0.505], ["Si", 0.1667, 0.5, 0.4655], ["Si", 0.3333, 0.8333, 0.4655], ["Si", 0.1667, 1.0, 0.4655], ["Si", 0.3333, 0.3333, 0.4655], ["Si", 0.5, 0.6667, 0.4655], ["Si", 0.5, 0.1667, 0.4655], ["Si", 0.6667, 0.5, 0.4655], ["Si", 0.8333, 0.8333, 0.4655], ["Si", 0.6667, 1.0, 0.4655], ["Si", 0.8333, 0.3333, 0.4655], ["Si", 0.0, 0.6667, 0.4655], ["Si", 0.0, 0.1667, 0.4655], ["C", 0.1667, 0.6667, 0.4524], ["C", 0.3333, 0.0, 0.4524], ["C", 0.1667, 0.1667, 0.4524], ["C", 0.3333, 0.5, 0.4524], ["C", 0.5, 0.8333, 0.4524], ["C", 0.5, 0.3333, 0.4524], ["C", 0.6667, 0.6667, 0.4524], ["C", 0.8333, 0.0, 0.4524], ["C", 0.6667, 0.1667, 0.4524], ["C", 0.8333, 0.5, 0.4524], ["C", 0.0, 0.8333, 0.4524], ["C", 0.0, 0.3333, 0.4524], ["Si", 0.1667, 0.6667, 0.4131], ["Si", 0.3333, 0.0, 0.4131], ["Si", 0.1667, 0.1667, 0.4131], ["Si", 0.3333, 0.5, 0.4131], ["Si", 0.5, 0.8333, 0.4131], ["Si", 0.5, 0.3333, 0.4131], ["Si", 0.6667, 0.6667, 0.4131], ["Si", 0.8333, 0.0, 0.4131], ["Si", 0.6667, 0.1667, 0.4131], ["Si", 0.8333, 0.5, 0.4131], ["Si", 0.0, 0.8333, 0.4131], ["Si", 0.0, 0.3333, 0.4131], ["C", 1.0, 0.5, 0.4001], ["C", 0.1667, 0.8333, 0.4001], ["C", 0.0, 0.0, 0.4001], ["C", 0.1667, 0.3333, 0.4001], ["C", 0.3333, 0.6667, 0.4001], ["C", 0.3333, 0.1667, 0.4001], ["C", 0.5, 0.5, 0.4001], ["C", 0.6667, 0.8333, 0.4001], ["C", 0.5, 1.0, 0.4001], ["C", 0.6667, 0.3333, 0.4001], ["C", 0.8333, 0.6667, 0.4001], ["C", 0.8333, 0.1667, 0.4001], ["Si", 1.0, 0.5, 0.3607], ["Si", 0.1667, 0.8333, 0.3607], ["Si", 0.0, 0.0, 0.3607], ["Si", 0.1667, 0.3333, 0.3607], ["Si", 0.3333, 0.6667, 0.3607], ["Si", 0.3333, 0.1667, 0.3607], ["Si", 0.5, 0.5, 0.3607], ["Si", 0.6667, 0.8333, 0.3607], ["Si", 0.5, 1.0, 0.3607], ["Si", 0.6667, 0.3333, 0.3607], ["Si", 0.8333, 0.6667, 0.3607], ["Si", 0.8333, 0.1667, 0.3607], ["C", 0.1667, 0.6667, 0.3476], ["C", 0.3333, 0.0, 0.3476], ["C", 0.1667, 0.1667, 0.3476], ["C", 0.3333, 0.5, 0.3476], ["C", 0.5, 0.8333, 0.3476], ["C", 0.5, 0.3333, 0.3476], ["C", 0.6667, 0.6667, 0.3476], ["C", 0.8333, 0.0, 0.3476], ["C", 0.6667, 0.1667, 0.3476], ["C", 0.8333, 0.5, 0.3476], ["C", 0.0, 0.8333, 0.3476], ["C", 0.0, 0.3333, 0.3476], ["H", 0.1667, 0.6667, 0.3253], ["H", 0.3333, 0.0, 0.3253], ["H", 0.1667, 0.1667, 0.3253], ["H", 0.3333, 0.5, 0.3253], ["H", 0.5, 0.8333, 0.3253], ["H", 0.5, 0.3333, 0.3253], ["H", 0.6667, 0.6667, 0.3253], ["H", 0.8333, 0.0, 0.3253], ["H", 0.6667, 0.1667, 0.3253], ["H", 0.8333, 0.5, 0.3253], ["H", 0.0, 0.8333, 0.3253], ["H", 0.0, 0.3333, 0.3253], ["Si", 0.9959, 0.5011, 0.0005], ["Si", 0.1659, 0.8377, 0.0003], ["Si", 0.0007, 0.0058, 0.0001], ["Si", 0.1678, 0.3405, 0.9987], ["Si", 0.3339, 0.6747, 0.9997], ["Si", 0.3318, 0.1703, 0.999], ["Si", 0.5013, 0.5024, 0.9978], ["Si", 0.6665, 0.8352, 0.9993], ["Si", 0.4972, 0.0016, 0.0], ["Si", 0.6645, 0.3342, 0.0008], ["Si", 0.8373, 0.672, 0.9998], ["Si", 0.8292, 0.1668, 0.0015], ["C", 0.1652, 0.6688, 0.0131], ["C", 0.333, 0.0038, 0.0128], ["C", 0.1669, 0.1727, 0.0127], ["C", 0.3352, 0.5063, 0.0117], ["C", 0.5005, 0.8372, 0.0128], ["C", 0.499, 0.3362, 0.0127], ["C", 0.6667, 0.6684, 0.0123], ["C", 0.8318, 0.0013, 0.0134], ["C", 0.6633, 0.1671, 0.0136], ["C", 0.8311, 0.5014, 0.0134], ["C", 0.0016, 0.8393, 0.0134], ["C", 0.9989, 0.3349, 0.0127], ["Si", 0.1665, 0.6669, 0.0523], ["Si", 0.3333, 0.0009, 0.0522], ["Si", 0.1668, 0.1679, 0.052], ["Si", 0.334, 0.5011, 0.0517], ["Si", 0.5001, 0.8338, 0.0523], ["Si", 0.4998, 0.3342, 0.0521], ["Si", 0.6663, 0.6665, 0.0518], ["Si", 0.833, 0.9998, 0.0525], ["Si", 0.6657, 0.1665, 0.0528], ["Si", 0.8328, 0.5003, 0.0525], ["Si", 0.0003, 0.8345, 0.0524], ["Si", 0.0003, 0.3336, 0.0523], ["C", 0.1667, 0.5, 0.0654], ["C", 0.3333, 0.8333, 0.0654], ["C", 0.1667, 1.0, 0.0654], ["C", 0.3333, 0.3333, 0.0654], ["C", 0.5, 0.6667, 0.0654], ["C", 0.5, 0.1667, 0.0654], ["C", 0.6667, 0.5, 0.0654], ["C", 0.8333, 0.8333, 0.0654], ["C", 0.6667, 1.0, 0.0654], ["C", 0.8333, 0.3333, 0.0654], ["C", 0.0, 0.6667, 0.0654], ["C", 0.0, 0.1667, 0.0654], ["Si", 0.1667, 0.5, 0.1048], ["Si", 0.3333, 0.8333, 0.1048], ["Si", 0.1667, 1.0, 0.1048], ["Si", 0.3333, 0.3333, 0.1048], ["Si", 0.5, 0.6667, 0.1048], ["Si", 0.5, 0.1667, 0.1048], ["Si", 0.6667, 0.5, 0.1048], ["Si", 0.8333, 0.8333, 0.1048], ["Si", 0.6667, 1.0, 0.1048], ["Si", 0.8333, 0.3333, 0.1048], ["Si", 0.0, 0.6667, 0.1048], ["Si", 0.0, 0.1667, 0.1048], ["C", 0.1667, 0.6667, 0.1179], ["C", 0.3333, 0.0, 0.1179], ["C", 0.1667, 0.1667, 0.1179], ["C", 0.3333, 0.5, 0.1179], ["C", 0.5, 0.8333, 0.1179], ["C", 0.5, 0.3333, 0.1179], ["C", 0.6667, 0.6667, 0.1179], ["C", 0.8333, 0.0, 0.1179], ["C", 0.6667, 0.1667, 0.1179], ["C", 0.8333, 0.5, 0.1179], ["C", 0.0, 0.8333, 0.1179], ["C", 0.0, 0.3333, 0.1179], ["Si", 0.1667, 0.6667, 0.1572], ["Si", 0.3333, 0.0, 0.1572], ["Si", 0.1667, 0.1667, 0.1572], ["Si", 0.3333, 0.5, 0.1572], ["Si", 0.5, 0.8333, 0.1572], ["Si", 0.5, 0.3333, 0.1572], ["Si", 0.6667, 0.6667, 0.1572], ["Si", 0.8333, 0.0, 0.1572], ["Si", 0.6667, 0.1667, 0.1572], ["Si", 0.8333, 0.5, 0.1572], ["Si", 0.0, 0.8333, 0.1572], ["Si", 0.0, 0.3333, 0.1572], ["C", 1.0, 0.5, 0.1702], ["C", 0.1667, 0.8333, 0.1702], ["C", 0.0, 0.0, 0.1702], ["C", 0.1667, 0.3333, 0.1702], ["C", 0.3333, 0.6667, 0.1702], ["C", 0.3333, 0.1667, 0.1702], ["C", 0.5, 0.5, 0.1702], ["C", 0.6667, 0.8333, 0.1702], ["C", 0.5, 1.0, 0.1702], ["C", 0.6667, 0.3333, 0.1702], ["C", 0.8333, 0.6667, 0.1702], ["C", 0.8333, 0.1667, 0.1702], ["Si", 1.0, 0.5, 0.2096], ["Si", 0.1667, 0.8333, 0.2096], ["Si", 0.0, 0.0, 0.2096], ["Si", 0.1667, 0.3333, 0.2096], ["Si", 0.3333, 0.6667, 0.2096], ["Si", 0.3333, 0.1667, 0.2096], ["Si", 0.5, 0.5, 0.2096], ["Si", 0.6667, 0.8333, 0.2096], ["Si", 0.5, 1.0, 0.2096], ["Si", 0.6667, 0.3333, 0.2096], ["Si", 0.8333, 0.6667, 0.2096], ["Si", 0.8333, 0.1667, 0.2096], ["C", 0.1667, 0.6667, 0.2227], ["C", 0.3333, 0.0, 0.2227], ["C", 0.1667, 0.1667, 0.2227], ["C", 0.3333, 0.5, 0.2227], ["C", 0.5, 0.8333, 0.2227], ["C", 0.5, 0.3333, 0.2227], ["C", 0.6667, 0.6667, 0.2227], ["C", 0.8333, 0.0, 0.2227], ["C", 0.6667, 0.1667, 0.2227], ["C", 0.8333, 0.5, 0.2227], ["C", 0.0, 0.8333, 0.2227], ["C", 0.0, 0.3333, 0.2227], ["H", 0.1667, 0.6667, 0.245], ["H", 0.3333, 0.0, 0.245], ["H", 0.1667, 0.1667, 0.245], ["H", 0.3333, 0.5, 0.245], ["H", 0.5, 0.8333, 0.245], ["H", 0.5, 0.3333, 0.245], ["H", 0.6667, 0.6667, 0.245], ["H", 0.8333, 0.0, 0.245], ["H", 0.6667, 0.1667, 0.245], ["H", 0.8333, 0.5, 0.245], ["H", 0.0, 0.8333, 0.245], ["H", 0.0, 0.3333, 0.245], ["Zn", 0.9431, 0.6933, 0.8366], ["N", 0.3842, 0.7533, 0.7529], ["Zn", 0.1916, 0.8571, 0.6911], ["N", 0.6981, 0.4953, 0.6678], ["Zn", 0.3845, 0.3295, 0.6315], ["Zn", 0.1569, 0.9972, 0.6228], ["N", 0.5982, 0.3237, 0.8727], ["O", 0.9485, 0.1339, 0.9119], ["Al", 0.4784, 0.9021, 0.7279], ["N", 0.8156, 0.5445, 0.9155], ["Al", 0.7504, 0.3737, 0.8985], ["O", 0.4995, 0.8219, 0.6465], ["Al", 0.3183, 0.4554, 0.8894], ["O", 0.3287, 0.1807, 0.9653], ["O", 0.6911, 0.2004, 0.6506], ["O", 0.726, 0.7732, 0.9113], ["Zn", 0.3466, 0.832, 0.6225], ["O", 0.3449, 0.4246, 0.7509], ["Zn", 0.4984, 0.4595, 0.6866], ["N", 0.8523, 0.6756, 0.9648], ["Al", 0.2993, 0.8257, 0.9448], ["Zn", 0.1352, 0.0011, 0.7417], ["Al", 0.9401, 0.151, 0.7725], ["Al", 0.7887, 0.1366, 0.7163], ["Zn", 0.6698, 0.7648, 0.7175], ["Zn", 0.1706, 0.5143, 0.9447], ["Zn", 0.7845, 0.8297, 0.8062], ["N", 0.0278, 0.8756, 0.9033], ["O", 0.97, 0.3466, 0.829], ["O", 0.9902, 0.5008, 0.9664], ["O", 0.16, 0.3178, 0.6049], ["O", 0.8841, 0.3564, 0.8806], ["O", 0.8394, 0.677, 0.6064], ["N", 0.1204, 0.4356, 0.7195], ["O", 0.3292, 0.6573, 0.6034], ["Zn", 0.032, 0.6704, 0.6306], ["O", 0.9056, 0.581, 0.7404], ["O", 0.3919, 0.6096, 0.9119], ["Al", 0.8331, 0.1496, 0.8294], ["N", 0.4398, 0.2096, 0.659], ["Zn", 0.8469, 0.3329, 0.6271], ["N", 0.5984, 0.3672, 0.7749], ["N", 0.179, 0.8387, 0.6093], ["N", 0.647, 0.1174, 0.8169], ["O", 0.0142, 0.2943, 0.6487], ["Zn", 0.4319, 0.1642, 0.7254], ["Al", 0.66, 0.1627, 0.9516], ["O", 0.792, 0.6883, 0.8615], ["N", 0.0081, 0.02, 0.6044], ["Zn", 0.6189, 0.5087, 0.8603], ["Zn", 0.1578, 0.482, 0.627], ["Zn", 0.5046, 0.6729, 0.6218], ["O", 0.3655, 0.8841, 0.8065], ["O", 0.928, 0.1206, 0.6993], ["N", 0.8819, 0.7162, 0.7996], ["O", 0.0448, 0.5636, 0.784], ["N", 0.9985, 0.5007, 0.6089], ["Zn", 0.671, 0.0133, 0.6352], ["O", 0.264, 0.5678, 0.8188], ["Zn", 0.1428, 0.7885, 0.8925], ["Zn", 0.7236, 0.5341, 0.7922], ["N", 0.1733, 0.3489, 0.9622], ["Al", 0.6322, 0.2914, 0.6753], ["O", 0.086, 0.3327, 0.7782], ["N", 0.4955, 0.4913, 0.9612], ["O", 0.8122, 0.163, 0.9671], ["Zn", 0.0904, 0.5534, 0.6893], ["N", 0.0769, 0.6581, 0.857], ["Zn", 0.0984, 0.3114, 0.6846], ["Al", 0.9896, 0.1623, 0.6232], ["Al", 0.8391, 0.1807, 0.8932], ["O", 0.4821, 0.6432, 0.6974], ["O", 0.4367, 0.7963, 0.8531], ["Al", 0.0379, 0.4662, 0.8606], ["O", 0.166, 0.442, 0.8763], ["O", 0.6564, 0.9497, 0.7199], ["O", 0.8766, 0.0549, 0.8033], ["Al", 0.5339, 0.9161, 0.823], ["Zn", 0.7228, 0.402, 0.7333], ["N", 0.2463, 0.0374, 0.7092], ["Zn", 0.7663, 0.9055, 0.8823], ["Zn", 0.3273, 0.5874, 0.7287], ["N", 0.5056, 0.5024, 0.6094], ["O", 0.4455, 0.5205, 0.8595], ["O", 0.0635, 0.1275, 0.7509], ["O", 0.6658, 0.3367, 0.6046], ["Zn", 0.6116, 0.2125, 0.8451], ["O", 0.6644, 0.8404, 0.6025], ["O", 0.4619, 0.0315, 0.7518], ["Zn", 0.8506, 0.8424, 0.947], ["Al", 0.0986, 0.4573, 0.8028], ["Al", 0.9268, 0.9878, 0.6773], ["O", 0.4988, 0.0062, 0.9648], ["O", 0.662, 0.3178, 0.9662], ["Zn", 0.6766, 0.5066, 0.9475], ["Al", 0.3261, 0.3252, 0.9481], ["Al", 0.5194, 0.4494, 0.7498], ["O", 0.1507, 0.8529, 0.7642], ["O", 0.9939, 0.0143, 0.9661], ["Al", 0.2702, 0.1519, 0.6784], ["N", 0.0337, 0.6864, 0.6739], ["Zn", 0.4065, 0.7742, 0.8926], ["Al", 0.8492, 0.7164, 0.8974], ["Al", 0.3228, 0.8672, 0.7708], ["O", 0.3386, 0.6979, 0.9649], ["O", 0.2422, 0.5864, 0.6621], ["O", 0.8404, 0.8076, 0.6927], ["Zn", 0.599, 0.1922, 0.7833], ["N", 0.7766, 0.0599, 0.8631], ["Zn", 0.9917, 0.1844, 0.9497], ["N", 0.2906, 0.285, 0.9092], ["O", 0.8379, 0.2024, 0.7513], ["Al", 0.4047, 0.7237, 0.6758], ["O", 0.3724, 0.8413, 0.6972], ["O", 0.3602, 0.8994, 0.9111], ["O", 0.6682, 0.8346, 0.9653], ["O", 0.5131, 0.006, 0.6042], ["O", 0.7169, 0.2503, 0.7056], ["N", 0.5826, 0.7744, 0.812], ["O", 0.3339, 0.1665, 0.604], ["Zn", 0.9878, 0.4487, 0.7462], ["Al", 0.8542, 0.6544, 0.6822], ["O", 0.0998, 0.0385, 0.6616], ["Zn", 0.5283, 0.6732, 0.9426], ["O", 0.8389, 0.1614, 0.604], ["Al", 0.991, 0.6862, 0.7714], ["Zn", 0.43, 0.2609, 0.8926], ["O", 0.1352, 0.6616, 0.9264], ["Al", 0.969, 0.6258, 0.9439], ["Zn", 0.2341, 0.7436, 0.8322], ["Zn", 0.6797, 0.5077, 0.627], ["Zn", 0.5182, 0.7213, 0.7741], ["Zn", 0.5071, 0.1605, 0.6256], ["Al", 0.4327, 0.6394, 0.8354], ["O", 0.1732, 0.8386, 0.9664], ["Zn", 0.1044, 0.0784, 0.9057], ["O", 0.837, 0.9908, 0.647], ["N", 0.5386, 0.3661, 0.718], ["O", 0.6235, 0.6462, 0.7518], ["O", 0.2848, 0.3251, 0.6797], ["Al", 0.1632, 0.3223, 0.7453], ["O", 0.7094, 0.2041, 0.9164], ["Zn", 0.8374, 0.853, 0.6188]]}, "structure_after_r2scan": {"lattice_angstrom": [[9.228, 5.328, 0.0], [-9.228, 5.328, 0.0], [0.0, 0.0, 48.049]], "sites_fractional": [["Si", 0.9969, 0.4971, 0.5727], ["Si", 0.1681, 0.8321, 0.5725], ["Si", 0.0017, 0.0027, 0.5694], ["Si", 0.167, 0.3292, 0.5702], ["Si", 0.329, 0.662, 0.569], ["Si", 0.3327, 0.1643, 0.5688], ["Si", 0.5008, 0.4997, 0.5717], ["Si", 0.6649, 0.8342, 0.5684], ["Si", 0.5016, 0.0015, 0.5704], ["Si", 0.6654, 0.3333, 0.5701], ["Si", 0.8345, 0.6676, 0.5709], ["Si", 0.832, 0.164, 0.5693], ["C", 0.1631, 0.6642, 0.558], ["C", 0.3336, 0.9977, 0.5575], ["C", 0.1681, 0.1667, 0.5561], ["C", 0.3332, 0.4972, 0.5575], ["C", 0.4969, 0.8324, 0.557], ["C", 0.4996, 0.3333, 0.5574], ["C", 0.6671, 0.6663, 0.5576], ["C", 0.8325, 0.9994, 0.5562], ["C", 0.667, 0.1671, 0.5573], ["C", 0.8328, 0.5001, 0.5581], ["C", 0.0017, 0.8333, 0.5582], ["C", 0.0002, 0.3323, 0.558], ["Si", 0.1653, 0.6662, 0.5184], ["Si", 0.333, 0.9989, 0.5181], ["Si", 0.1669, 0.1668, 0.5175], ["Si", 0.3333, 0.499, 0.5181], ["Si", 0.4991, 0.8334, 0.5178], ["Si", 0.5, 0.3338, 0.518], ["Si", 0.6667, 0.6661, 0.5181], ["Si", 0.8333, 1.0, 0.5175], ["Si", 0.6665, 0.1667, 0.5179], ["Si", 0.8336, 0.5003, 0.5184], ["Si", 0.0006, 0.833, 0.5184], ["Si", 0.0003, 0.3336, 0.5183], ["C", 0.1667, 0.5, 0.505], ["C", 0.3333, 0.8333, 0.505], ["C", 0.1667, 1.0, 0.505], ["C", 0.3333, 0.3333, 0.505], ["C", 0.5, 0.6667, 0.505], ["C", 0.5, 0.1667, 0.505], ["C", 0.6667, 0.5, 0.505], ["C", 0.8333, 0.8333, 0.505], ["C", 0.6667, 1.0, 0.505], ["C", 0.8333, 0.3333, 0.505], ["C", 0.0, 0.6667, 0.505], ["C", 0.0, 0.1667, 0.505], ["Si", 0.1667, 0.5, 0.4655], ["Si", 0.3333, 0.8333, 0.4655], ["Si", 0.1667, 1.0, 0.4655], ["Si", 0.3333, 0.3333, 0.4655], ["Si", 0.5, 0.6667, 0.4655], ["Si", 0.5, 0.1667, 0.4655], ["Si", 0.6667, 0.5, 0.4655], ["Si", 0.8333, 0.8333, 0.4655], ["Si", 0.6667, 1.0, 0.4655], ["Si", 0.8333, 0.3333, 0.4655], ["Si", 0.0, 0.6667, 0.4655], ["Si", 0.0, 0.1667, 0.4655], ["C", 0.1667, 0.6667, 0.4524], ["C", 0.3333, 0.0, 0.4524], ["C", 0.1667, 0.1667, 0.4524], ["C", 0.3333, 0.5, 0.4524], ["C", 0.5, 0.8333, 0.4524], ["C", 0.5, 0.3333, 0.4524], ["C", 0.6667, 0.6667, 0.4524], ["C", 0.8333, 0.0, 0.4524], ["C", 0.6667, 0.1667, 0.4524], ["C", 0.8333, 0.5, 0.4524], ["C", 0.0, 0.8333, 0.4524], ["C", 0.0, 0.3333, 0.4524], ["Si", 0.1667, 0.6667, 0.4131], ["Si", 0.3333, 0.0, 0.4131], ["Si", 0.1667, 0.1667, 0.4131], ["Si", 0.3333, 0.5, 0.4131], ["Si", 0.5, 0.8333, 0.4131], ["Si", 0.5, 0.3333, 0.4131], ["Si", 0.6667, 0.6667, 0.4131], ["Si", 0.8333, 0.0, 0.4131], ["Si", 0.6667, 0.1667, 0.4131], ["Si", 0.8333, 0.5, 0.4131], ["Si", 0.0, 0.8333, 0.4131], ["Si", 0.0, 0.3333, 0.4131], ["C", 1.0, 0.5, 0.4001], ["C", 0.1667, 0.8333, 0.4001], ["C", 0.0, 0.0, 0.4001], ["C", 0.1667, 0.3333, 0.4001], ["C", 0.3333, 0.6667, 0.4001], ["C", 0.3333, 0.1667, 0.4001], ["C", 0.5, 0.5, 0.4001], ["C", 0.6667, 0.8333, 0.4001], ["C", 0.5, 1.0, 0.4001], ["C", 0.6667, 0.3333, 0.4001], ["C", 0.8333, 0.6667, 0.4001], ["C", 0.8333, 0.1667, 0.4001], ["Si", 1.0, 0.5, 0.3607], ["Si", 0.1667, 0.8333, 0.3607], ["Si", 0.0, 0.0, 0.3607], ["Si", 0.1667, 0.3333, 0.3607], ["Si", 0.3333, 0.6667, 0.3607], ["Si", 0.3333, 0.1667, 0.3607], ["Si", 0.5, 0.5, 0.3607], ["Si", 0.6667, 0.8333, 0.3607], ["Si", 0.5, 1.0, 0.3607], ["Si", 0.6667, 0.3333, 0.3607], ["Si", 0.8333, 0.6667, 0.3607], ["Si", 0.8333, 0.1667, 0.3607], ["C", 0.1667, 0.6667, 0.3476], ["C", 0.3333, 0.0, 0.3476], ["C", 0.1667, 0.1667, 0.3476], ["C", 0.3333, 0.5, 0.3476], ["C", 0.5, 0.8333, 0.3476], ["C", 0.5, 0.3333, 0.3476], ["C", 0.6667, 0.6667, 0.3476], ["C", 0.8333, 0.0, 0.3476], ["C", 0.6667, 0.1667, 0.3476], ["C", 0.8333, 0.5, 0.3476], ["C", 0.0, 0.8333, 0.3476], ["C", 0.0, 0.3333, 0.3476], ["H", 0.1667, 0.6667, 0.3253], ["H", 0.3333, 0.0, 0.3253], ["H", 0.1667, 0.1667, 0.3253], ["H", 0.3333, 0.5, 0.3253], ["H", 0.5, 0.8333, 0.3253], ["H", 0.5, 0.3333, 0.3253], ["H", 0.6667, 0.6667, 0.3253], ["H", 0.8333, 0.0, 0.3253], ["H", 0.6667, 0.1667, 0.3253], ["H", 0.8333, 0.5, 0.3253], ["H", 0.0, 0.8333, 0.3253], ["H", 0.0, 0.3333, 0.3253], ["Si", 0.9965, 0.4984, 0.0007], ["Si", 0.166, 0.8344, 0.0001], ["Si", 0.0005, 0.0016, 0.0002], ["Si", 0.1681, 0.3372, 0.9987], ["Si", 0.3341, 0.6718, 0.0001], ["Si", 0.3319, 0.1666, 0.9994], ["Si", 0.502, 0.4988, 0.9982], ["Si", 0.6661, 0.8329, 0.9996], ["Si", 0.4977, 0.9992, 0.0001], ["Si", 0.6651, 0.3314, 0.0007], ["Si", 0.8377, 0.6692, 0.9999], ["Si", 0.8308, 0.1645, 0.0018], ["C", 0.1654, 0.6664, 0.0131], ["C", 0.3329, 0.0006, 0.0127], ["C", 0.1668, 0.1694, 0.0127], ["C", 0.3355, 0.5037, 0.0117], ["C", 0.5004, 0.835, 0.0129], ["C", 0.4995, 0.3329, 0.0129], ["C", 0.6671, 0.6664, 0.0123], ["C", 0.8322, 0.9988, 0.0134], ["C", 0.6643, 0.1649, 0.0136], ["C", 0.8314, 0.4988, 0.0134], ["C", 0.0022, 0.8363, 0.0133], ["C", 0.9998, 0.333, 0.0127], ["Si", 0.1664, 0.6665, 0.0523], ["Si", 0.3332, 0.0002, 0.0522], ["Si", 0.1666, 0.1673, 0.052], ["Si", 0.3339, 0.5006, 0.0517], ["Si", 0.5001, 0.8335, 0.0523], ["Si", 0.5, 0.3336, 0.0521], ["Si", 0.6664, 0.6661, 0.0518], ["Si", 0.833, 0.9993, 0.0525], ["Si", 0.6657, 0.166, 0.0527], ["Si", 0.8327, 0.4997, 0.0524], ["Si", 0.0005, 0.834, 0.0524], ["Si", 0.0004, 0.3332, 0.0523], ["C", 0.1667, 0.5, 0.0654], ["C", 0.3333, 0.8333, 0.0654], ["C", 0.1667, 1.0, 0.0654], ["C", 0.3333, 0.3333, 0.0654], ["C", 0.5, 0.6667, 0.0654], ["C", 0.5, 0.1667, 0.0654], ["C", 0.6667, 0.5, 0.0654], ["C", 0.8333, 0.8333, 0.0654], ["C", 0.6667, 1.0, 0.0654], ["C", 0.8333, 0.3333, 0.0654], ["C", 0.0, 0.6667, 0.0654], ["C", 0.0, 0.1667, 0.0654], ["Si", 0.1667, 0.5, 0.1048], ["Si", 0.3333, 0.8333, 0.1048], ["Si", 0.1667, 1.0, 0.1048], ["Si", 0.3333, 0.3333, 0.1048], ["Si", 0.5, 0.6667, 0.1048], ["Si", 0.5, 0.1667, 0.1048], ["Si", 0.6667, 0.5, 0.1048], ["Si", 0.8333, 0.8333, 0.1048], ["Si", 0.6667, 1.0, 0.1048], ["Si", 0.8333, 0.3333, 0.1048], ["Si", 0.0, 0.6667, 0.1048], ["Si", 0.0, 0.1667, 0.1048], ["C", 0.1667, 0.6667, 0.1179], ["C", 0.3333, 0.0, 0.1179], ["C", 0.1667, 0.1667, 0.1179], ["C", 0.3333, 0.5, 0.1179], ["C", 0.5, 0.8333, 0.1179], ["C", 0.5, 0.3333, 0.1179], ["C", 0.6667, 0.6667, 0.1179], ["C", 0.8333, 0.0, 0.1179], ["C", 0.6667, 0.1667, 0.1179], ["C", 0.8333, 0.5, 0.1179], ["C", 0.0, 0.8333, 0.1179], ["C", 0.0, 0.3333, 0.1179], ["Si", 0.1667, 0.6667, 0.1572], ["Si", 0.3333, 0.0, 0.1572], ["Si", 0.1667, 0.1667, 0.1572], ["Si", 0.3333, 0.5, 0.1572], ["Si", 0.5, 0.8333, 0.1572], ["Si", 0.5, 0.3333, 0.1572], ["Si", 0.6667, 0.6667, 0.1572], ["Si", 0.8333, 0.0, 0.1572], ["Si", 0.6667, 0.1667, 0.1572], ["Si", 0.8333, 0.5, 0.1572], ["Si", 0.0, 0.8333, 0.1572], ["Si", 0.0, 0.3333, 0.1572], ["C", 1.0, 0.5, 0.1702], ["C", 0.1667, 0.8333, 0.1702], ["C", 0.0, 0.0, 0.1702], ["C", 0.1667, 0.3333, 0.1702], ["C", 0.3333, 0.6667, 0.1702], ["C", 0.3333, 0.1667, 0.1702], ["C", 0.5, 0.5, 0.1702], ["C", 0.6667, 0.8333, 0.1702], ["C", 0.5, 1.0, 0.1702], ["C", 0.6667, 0.3333, 0.1702], ["C", 0.8333, 0.6667, 0.1702], ["C", 0.8333, 0.1667, 0.1702], ["Si", 1.0, 0.5, 0.2096], ["Si", 0.1667, 0.8333, 0.2096], ["Si", 0.0, 0.0, 0.2096], ["Si", 0.1667, 0.3333, 0.2096], ["Si", 0.3333, 0.6667, 0.2096], ["Si", 0.3333, 0.1667, 0.2096], ["Si", 0.5, 0.5, 0.2096], ["Si", 0.6667, 0.8333, 0.2096], ["Si", 0.5, 1.0, 0.2096], ["Si", 0.6667, 0.3333, 0.2096], ["Si", 0.8333, 0.6667, 0.2096], ["Si", 0.8333, 0.1667, 0.2096], ["C", 0.1667, 0.6667, 0.2227], ["C", 0.3333, 0.0, 0.2227], ["C", 0.1667, 0.1667, 0.2227], ["C", 0.3333, 0.5, 0.2227], ["C", 0.5, 0.8333, 0.2227], ["C", 0.5, 0.3333, 0.2227], ["C", 0.6667, 0.6667, 0.2227], ["C", 0.8333, 0.0, 0.2227], ["C", 0.6667, 0.1667, 0.2227], ["C", 0.8333, 0.5, 0.2227], ["C", 0.0, 0.8333, 0.2227], ["C", 0.0, 0.3333, 0.2227], ["H", 0.1667, 0.6667, 0.245], ["H", 0.3333, 0.0, 0.245], ["H", 0.1667, 0.1667, 0.245], ["H", 0.3333, 0.5, 0.245], ["H", 0.5, 0.8333, 0.245], ["H", 0.5, 0.3333, 0.245], ["H", 0.6667, 0.6667, 0.245], ["H", 0.8333, 0.0, 0.245], ["H", 0.6667, 0.1667, 0.245], ["H", 0.8333, 0.5, 0.245], ["H", 0.0, 0.8333, 0.245], ["H", 0.0, 0.3333, 0.245], ["Zn", 0.9543, 0.6731, 0.8371], ["N", 0.4011, 0.7336, 0.7548], ["Zn", 0.2003, 0.8362, 0.6908], ["N", 0.7154, 0.4862, 0.6657], ["Zn", 0.3534, 0.3279, 0.6257], ["Zn", 0.1512, 0.9917, 0.6228], ["N", 0.6051, 0.3019, 0.8746], ["O", 0.9513, 0.119, 0.9121], ["Al", 0.4818, 0.8728, 0.7279], ["N", 0.8226, 0.5429, 0.9159], ["Al", 0.7616, 0.3697, 0.8999], ["O", 0.4887, 0.8105, 0.647], ["Al", 0.3299, 0.4462, 0.8903], ["O", 0.3287, 0.1736, 0.9657], ["O", 0.6631, 0.188, 0.652], ["O", 0.7403, 0.7724, 0.9105], ["Zn", 0.3442, 0.8293, 0.6223], ["O", 0.3506, 0.4012, 0.7476], ["Zn", 0.5013, 0.4343, 0.6815], ["N", 0.8529, 0.6718, 0.9648], ["Al", 0.3012, 0.8202, 0.9445], ["Zn", 0.1518, 0.9805, 0.7412], ["Al", 0.9723, 0.1457, 0.7729], ["Al", 0.7918, 0.1113, 0.718], ["Zn", 0.6676, 0.7373, 0.715], ["Zn", 0.1704, 0.5081, 0.9449], ["Zn", 0.8094, 0.8232, 0.8083], ["N", 0.0406, 0.8724, 0.8987], ["O", 0.9914, 0.3396, 0.8298], ["O", 0.993, 0.4983, 0.9665], ["O", 0.1628, 0.3145, 0.6052], ["O", 0.8962, 0.3563, 0.8815], ["O", 0.8357, 0.6728, 0.6062], ["N", 0.1197, 0.4206, 0.7186], ["O", 0.3244, 0.6539, 0.6032], ["Zn", 0.0321, 0.6625, 0.6294], ["O", 0.9201, 0.5399, 0.7482], ["O", 0.3966, 0.6029, 0.912], ["Al", 0.8555, 0.1446, 0.8293], ["N", 0.4124, 0.245, 0.6572], ["Zn", 0.8294, 0.3237, 0.6272], ["N", 0.6045, 0.3502, 0.7717], ["N", 0.176, 0.835, 0.6092], ["N", 0.667, 0.1082, 0.8168], ["O", 0.999, 0.2822, 0.648], ["Zn", 0.4456, 0.1399, 0.7249], ["Al", 0.6641, 0.1588, 0.9522], ["O", 0.7998, 0.6655, 0.8609], ["N", 0.0028, 0.0158, 0.6045], ["Zn", 0.6285, 0.4858, 0.862], ["Zn", 0.1482, 0.4746, 0.6264], ["Zn", 0.4999, 0.6694, 0.621], ["O", 0.3861, 0.8751, 0.8066], ["O", 0.9286, 0.1024, 0.6996], ["N", 0.8934, 0.7, 0.7998], ["O", 0.0997, 0.5885, 0.7921], ["N", 0.9899, 0.4896, 0.6086], ["Zn", 0.6587, 0.005, 0.6357], ["O", 0.2956, 0.5489, 0.8195], ["Zn", 0.1537, 0.7805, 0.8907], ["Zn", 0.7303, 0.5292, 0.7877], ["N", 0.1747, 0.3433, 0.962], ["Al", 0.6517, 0.298, 0.6803], ["O", 0.0934, 0.333, 0.7767], ["N", 0.4968, 0.4851, 0.9616], ["O", 0.8159, 0.1592, 0.9674], ["Zn", 0.0956, 0.5413, 0.6901], ["N", 0.0976, 0.6483, 0.8568], ["Zn", 0.0807, 0.2992, 0.683], ["Al", 0.9737, 0.1493, 0.6234], ["Al", 0.8528, 0.182, 0.8941], ["O", 0.4955, 0.6133, 0.6921], ["O", 0.459, 0.788, 0.8533], ["Al", 0.0523, 0.4568, 0.8616], ["O", 0.1723, 0.4215, 0.8775], ["O", 0.6576, 0.9236, 0.718], ["O", 0.9077, 0.0513, 0.8044], ["Al", 0.5526, 0.9054, 0.8229], ["Zn", 0.7352, 0.3779, 0.736], ["N", 0.2617, 0.0163, 0.7075], ["Zn", 0.7838, 0.9159, 0.8846], ["Zn", 0.3061, 0.5618, 0.7346], ["N", 0.5051, 0.503, 0.6081], ["O", 0.4624, 0.5106, 0.8616], ["O", 0.0855, 0.113, 0.7502], ["O", 0.6616, 0.3314, 0.6044], ["Zn", 0.6329, 0.1845, 0.8496], ["O", 0.6608, 0.8388, 0.6026], ["O", 0.4675, 0.0054, 0.7498], ["Zn", 0.8398, 0.8337, 0.9478], ["Al", 0.1273, 0.4489, 0.8044], ["Al", 0.9214, 0.9728, 0.6767], ["O", 0.5006, 0.0032, 0.9649], ["O", 0.6634, 0.3137, 0.9661], ["Zn", 0.6796, 0.5047, 0.9474], ["Al", 0.3285, 0.3183, 0.9487], ["Al", 0.5244, 0.4267, 0.7453], ["O", 0.1654, 0.8361, 0.7639], ["O", 0.9926, 0.0049, 0.9661], ["Al", 0.2567, 0.1354, 0.6802], ["N", 0.0435, 0.6728, 0.673], ["Zn", 0.4144, 0.7675, 0.8922], ["Al", 0.8585, 0.7126, 0.8964], ["Al", 0.3366, 0.8493, 0.7715], ["O", 0.3396, 0.6932, 0.965], ["O", 0.2432, 0.5508, 0.6617], ["O", 0.844, 0.7928, 0.6909], ["Zn", 0.6169, 0.1948, 0.7874], ["N", 0.7867, 0.063, 0.8635], ["Zn", 0.9942, 0.1755, 0.95], ["N", 0.2998, 0.2759, 0.9099], ["O", 0.8459, 0.1693, 0.7526], ["Al", 0.404, 0.6915, 0.6751], ["O", 0.3654, 0.7957, 0.6988], ["O", 0.3696, 0.8934, 0.9111], ["O", 0.6641, 0.8304, 0.9653], ["O", 0.5081, 0.0077, 0.6052], ["O", 0.7402, 0.2394, 0.7067], ["N", 0.6063, 0.7651, 0.8124], ["O", 0.3303, 0.1586, 0.6031], ["Zn", 0.9929, 0.4032, 0.7493], ["Al", 0.8654, 0.6477, 0.6792], ["O", 0.093, 0.0225, 0.6616], ["Zn", 0.5154, 0.6636, 0.9452], ["O", 0.8313, 0.1567, 0.604], ["Al", 0.0142, 0.6699, 0.7754], ["Zn", 0.4358, 0.2405, 0.8944], ["O", 0.139, 0.6577, 0.9262], ["Al", 0.9757, 0.6273, 0.9446], ["Zn", 0.2443, 0.7199, 0.8292], ["Zn", 0.6711, 0.5006, 0.6265], ["Zn", 0.5388, 0.7024, 0.775], ["Zn", 0.4977, 0.1731, 0.6275], ["Al", 0.4601, 0.6329, 0.837], ["O", 0.1715, 0.8298, 0.966], ["Zn", 0.1172, 0.0717, 0.9056], ["O", 0.8293, 0.9831, 0.6471], ["N", 0.5591, 0.3423, 0.7136], ["O", 0.6333, 0.6217, 0.7494], ["O", 0.2338, 0.2649, 0.6978], ["Al", 0.1855, 0.2845, 0.7317], ["O", 0.7227, 0.2012, 0.9175], ["Zn", 0.8322, 0.8464, 0.6184]]}, "definitions": "The barrier for holes is the channel's valence edge less the insulator's, and that for electrons is the insulator's conduction edge less the channel's. By our own rule, the glass's valence edge passes over one filled level for every 20 anions, which in oxides usually puts it 0.2 to 0.7 eV under the highest, and with nitrogen can put it further. Its conduction edge passes over up to as many empty levels that are spread over fewer than ten atoms.", "run_times": ["r²SCAN and HSE06 on the channel's crystal (8 atoms): 8 s on 16 vCPUs (Intel Xeon).", "melt, quench and vibrations of the glass with PET-MAD, 6 runs (143 atoms): 1,953 to 4,898 s each on 4 vCPUs (AMD EPYC, Intel Xeon).", "r²SCAN relaxation of the glass in the DFT code, 6 runs (143 atoms): 219 to 388 s each on 16 vCPUs (AMD EPYC, Intel Xeon).", "levels of the glass in the DFT code, once with HSE06 and twice with dielectric-dependent PBE0, 6 runs (143 atoms): 472 to 660 s each on 16 vCPUs (AMD EPYC).", "melt and quench of the insulator on the channel with PET-MAD, 10 runs (311 atoms): 677 to 2,107 s each on 16 vCPUs (AMD EPYC, Intel Xeon).", "r²SCAN relaxation of the stack in the DFT code, 10 runs (407 atoms): 187 to 512 s each on 16 vCPUs (AMD EPYC)."]}